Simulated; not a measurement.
{"material": "amorphous Si₃₁Ge₇Te₆₂", "family": "selector and phase-change alloys", "design": {"base": "Te", "second": "Ge", "second_percent": 7, "third": "Si", "third_percent": 31, "fourth": null, "fourth_percent": 0}, "nominal_atomic_percent": {"Ge": 7.0, "Si": 31.0, "Te": 62.0}, "method": "One cell of this glass, which learned potentials quenched from the melt and DFT then relaxed. One cell's values scatter about the glass's. The melts were cooled under a load, which was chosen to bring six trial glasses near their measured densities. So fast a quench leaves more disorder than a real glass has, and the composition may really crystallise or unmix. VASP then calculated the cells in r²SCAN+rVV10 at one k-point, without spin. A cell counts as relaxed if no force is over 0.15 eV/Å. A learned potential proposes how the ions follow a strain or a field, and directions in which it slides are pinned. That can leave one cell's modulus a fifth too high. The moduli are Voigt's averages, an upper bound. Neighbours are counted within 0.4 Å of the sum of their covalent radii but not across four-membered rings, and their means are over the atoms. The mean bond length averages each kind of bond's median. The formation energy is from the elements' crystals and molecules, whose runs had their own cutoff and k-meshes, with no correction. The electrons' responses are plain r²SCAN's. The spectrum is of independent electrons on a finer mesh, with the empty bands raised by HSE06's shift. Tauc's line is fitted where α is 100,000 to 400,000 per cm. The index is at 1550 nm, from that spectrum alone. The index leaves out the defects' absorption, below the Tauc gap or under 0.25 eV in r²SCAN. A nearly gapless cell's index can be a fifth from the others'.", "check_against_measurements": {"summary": "Against measurements on chalcogenide films and glasses, this method's mean error, and its root-mean-square error in a change, were: density 3% low and 4% (32 cases, and 1 with no value); Young's modulus 14% low and 20% (32 cases); index 7% high and 11% (18 cases); dielectric constant κ 4% high and 24% (8 cases, and 2 with no value); Tauc gap 22% low and 29% (27 cases). Over amorphous materials of all sorts, they were 1% high and 2% for 50 bond lengths, and 1% high and 13% for 53 coordination numbers. Between like materials the Tauc gap did no better than predicting no change. There were too few cases to judge dielectric constant κ. No formation energy or thermal conductivity was compared.", "properties": {"density": {"bar": "met", "least_change_taken_as_resolved": "10%"}, "Young's modulus": {"bar": "missed, with an error in a change of 20%, against a bar of 13% and 44% for predicting no change", "least_change_taken_as_resolved": "22%"}, "refractive index": {"bar": "missed, with an error in a change of 11%, against a bar of 3.5% and 22% for predicting no change", "least_change_taken_as_resolved": "13%"}, "mean bond length": {"bar": "missed, with an error in a change of 2.7% among films, against a bar of 2% and 22% for predicting no change", "least_change_taken_as_resolved": "4%"}, "mean coordination number": {"bar": "missed, with an error in a change of 13% (15% among films), against a bar of 10% and 69% for predicting no change", "least_change_taken_as_resolved": "17%"}}, "failed": {"Tauc gap, between like materials": "an error in a change of 29%, against a bar of 9% and 24% for predicting no change"}}, "atoms_in_the_cell": {"Ge": 7, "Si": 31, "Te": 62}, "density_g_per_cm3": 4.411, "youngs_modulus_gpa": 21.025, "mean_coordination": 2.76, "mean_bond_length_angstrom": 2.554, "formation_energy_ev_per_atom": 0.024, "static_dielectric_constant": 12.351, "refractive_index": 3.083, "tauc_gap_ev": 1.089, "bulk_modulus_gpa": 15.707, "shear_modulus_gpa": 8.233, "electronic_dielectric_constant": 8.75, "hse06_gap_between_levels_at_gamma_ev": 0.89, "failures": [], "structure_from_the_learned_potential": {"cubic_cell_side_angstrom": 15.09, "positions_angstrom": {"Ge": [[7.919, 13.151, 2.755], [11.802, 10.276, 14.783], [1.122, 2.237, 8.927], [7.203, 6.363, 13.358], [11.064, 12.497, 0.871], [5.322, 12.632, 10.586], [14.11, 13.57, 6.779]], "Si": [[0.698, 10.577, 13.207], [5.017, 5.523, 8.99], [12.877, 4.688, 0.921], [9.323, 0.754, 0.984], [8.48, 12.561, 8.804], [3.731, 0.305, 11.662], [10.025, 7.099, 5.635], [3.774, 5.346, 13.286], [6.401, 9.075, 9.302], [14.891, 3.427, 5.122], [11.881, 2.112, 13.669], [12.718, 7.129, 8.129], [10.774, 6.887, 13.424], [4.641, 11.925, 4.455], [10.953, 10.05, 3.229], [11.362, 15.005, 8.613], [10.418, 0.098, 10.732], [14.007, 8.038, 10.966], [4.658, 5.066, 1.799], [7.276, 9.058, 3.649], [3.668, 4.219, 5.529], [1.231, 11.472, 4.672], [3.556, 2.354, 4.146], [4.133, 3.98, 10.552], [9.824, 3.006, 12.962], [13.938, 1.614, 6.288], [2.452, 11.325, 1.298], [13.583, 5.4, 4.47], [2.089, 12.509, 13.162], [3.72, 10.348, 2.987], [11.591, 1.143, 0.681]], "Te": [[11.038, 5.191, 4.268], [1.165, 2.315, 3.259], [7.564, 6.938, 5.051], [1.873, 9.103, 4.16], [10.598, 12.537, 3.51], [1.462, 4.331, 6.954], [5.391, 8.842, 1.933], [13.555, 11.707, 13.123], [4.791, 7.624, 13.292], [3.199, 7.22, 8.666], [8.689, 10.003, 8.772], [10.251, 5.124, 11.702], [5.242, 2.685, 2.326], [8.933, 8.559, 13.181], [4.065, 12.367, 14.708], [12.312, 2.255, 8.112], [5.347, 10.125, 11.388], [8.798, 13.614, 15.007], [0.99, 12.93, 2.603], [13.0, 14.246, 0.978], [6.152, 13.386, 8.234], [2.554, 1.272, 13.611], [9.698, 13.929, 7.007], [1.271, 9.359, 0.242], [6.917, 5.886, 1.083], [13.776, 3.783, 13.822], [8.817, 2.001, 10.852], [13.125, 9.788, 2.022], [10.76, 9.503, 5.668], [9.378, 12.916, 11.146], [14.161, 7.333, 6.004], [12.569, 0.349, 12.029], [13.107, 13.282, 9.133], [6.039, 14.586, 12.203], [8.27, 2.775, 14.976], [6.938, 11.082, 5.232], [10.349, 6.299, 8.013], [3.831, 1.681, 9.408], [13.19, 7.727, 13.348], [0.528, 14.372, 13.777], [13.979, 5.766, 9.836], [2.996, 12.29, 6.309], [1.037, 0.362, 6.929], [5.475, 3.506, 12.63], [14.595, 6.029, 2.221], [12.706, 9.383, 9.288], [4.932, 14.076, 3.144], [10.755, 6.08, 0.711], [5.687, 4.031, 7.028], [4.732, 0.548, 5.445], [4.86, 8.971, 7.316], [14.287, 11.113, 6.05], [12.88, 14.909, 4.903], [2.624, 13.22, 10.717], [3.83, 6.194, 3.98], [8.644, 0.634, 3.371], [12.443, 2.699, 2.455], [9.004, 9.304, 1.833], [2.018, 4.963, 11.474], [7.069, 6.673, 9.908], [2.564, 5.061, 0.346], [1.253, 9.008, 11.3]]}}, "structure_relaxed_by_dft": {"cubic_cell_side_angstrom": 15.179, "positions_angstrom": {"Ge": [[7.978, 13.162, 2.691], [11.907, 10.258, 14.8], [1.381, 2.868, 9.078], [7.263, 6.477, 13.459], [11.094, 12.488, 0.854], [5.333, 12.762, 10.578], [14.718, 13.353, 6.877]], "Si": [[0.744, 10.614, 13.25], [5.098, 5.602, 9.084], [12.927, 4.628, 0.962], [9.383, 0.725, 0.944], [8.556, 12.668, 8.844], [3.73, 0.368, 11.763], [10.043, 7.07, 5.637], [3.851, 5.532, 13.44], [6.409, 9.201, 9.284], [15.027, 3.441, 5.286], [11.959, 2.094, 13.718], [12.799, 7.13, 8.088], [10.844, 6.897, 13.524], [4.499, 11.975, 4.545], [10.996, 10.106, 3.261], [11.542, 14.983, 8.617], [10.529, 0.082, 10.705], [14.047, 8.089, 10.973], [4.695, 5.074, 1.841], [7.262, 9.098, 3.757], [3.715, 4.311, 5.557], [0.997, 11.422, 4.573], [3.54, 2.392, 4.243], [4.301, 4.087, 10.734], [9.899, 2.958, 12.997], [14.152, 1.601, 6.524], [2.485, 11.338, 1.256], [13.611, 5.304, 4.539], [2.143, 12.546, 13.195], [3.715, 10.391, 2.995], [11.654, 1.096, 0.635]], "Te": [[11.055, 5.159, 4.264], [1.153, 2.276, 3.419], [7.573, 6.897, 5.068], [1.87, 9.1, 4.128], [10.654, 12.611, 3.511], [1.521, 4.738, 6.832], [5.432, 8.912, 1.976], [13.698, 11.77, 13.256], [4.893, 7.812, 13.452], [3.267, 7.3, 8.849], [8.715, 10.105, 8.822], [10.249, 5.147, 11.81], [5.206, 2.676, 2.381], [9.056, 8.644, 13.36], [4.094, 12.429, 14.776], [12.207, 2.204, 8.034], [5.362, 10.255, 11.389], [8.808, 13.645, 15.113], [0.937, 12.905, 2.484], [13.03, 14.261, 0.892], [6.247, 13.553, 8.271], [2.503, 1.25, 13.722], [9.845, 13.913, 7.034], [1.344, 9.361, 0.164], [6.943, 5.865, 1.084], [13.84, 3.776, 13.928], [8.923, 1.996, 10.853], [13.135, 9.776, 1.994], [10.673, 9.507, 5.678], [9.439, 13.014, 11.184], [14.064, 7.405, 5.893], [12.665, 0.374, 12.029], [13.274, 13.304, 9.182], [6.03, 14.649, 12.279], [8.333, 2.728, 15.002], [6.779, 11.065, 5.37], [10.412, 6.306, 8.024], [3.979, 1.834, 9.554], [13.257, 7.755, 13.374], [0.506, 14.374, 13.717], [14.056, 5.809, 9.853], [2.644, 12.46, 6.247], [1.082, 0.717, 7.615], [5.591, 3.697, 12.845], [14.648, 5.956, 2.297], [12.822, 9.411, 9.207], [4.975, 14.143, 3.325], [10.852, 6.119, 0.741], [5.711, 4.092, 7.109], [4.688, 0.583, 5.568], [4.802, 9.059, 7.326], [13.967, 11.091, 5.638], [13.421, 14.886, 5.084], [2.685, 13.368, 10.753], [3.933, 6.259, 4.001], [8.617, 0.603, 3.297], [12.483, 2.621, 2.447], [8.994, 9.358, 1.934], [2.124, 5.002, 11.615], [7.136, 6.829, 9.954], [2.603, 5.157, 0.379], [1.202, 9.059, 11.309]]}}, "run_times": ["melt and quench on a learned NEP in LAMMPS, and an anneal on PET-MAD-S 1.6, 6 runs (100 atoms): 984 to 1,171 s each on 4 vCPUs (AMD EPYC).", "r²SCAN+rVV10 relaxation in VASP, 6 runs (100 atoms): 375 to 989 s each on 16 vCPUs (AMD EPYC, Intel Xeon).", "r²SCAN response to a field in VASP, with no result, 2 runs: 67 to 7,918 s each on 16 vCPUs (AMD EPYC, Intel Xeon).", "r²SCAN+rVV10 elastic constants in VASP, 6 runs (100 atoms): 834 to 1,658 s each on 16 vCPUs (AMD EPYC, Intel Xeon).", "HSE06 levels in VASP, 4 runs (100 atoms): 162 to 227 s each on 16 vCPUs (AMD EPYC, Intel Xeon).", "r²SCAN optical spectrum in VASP, 4 runs (100 atoms): 498 to 1,060 s each on 16 vCPUs (AMD EPYC, Intel Xeon).", "r²SCAN response to a field in VASP, 2 runs (100 atoms): 1,596 to 1,612 s each on 16 vCPUs (Intel Xeon).", "r²SCAN+rVV10 force constants in VASP, 2 runs (100 atoms): 617 to 835 s each on 16 vCPUs (AMD EPYC)."]}